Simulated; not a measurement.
{"formula": "Ba2Sr13", "space_group": "P-1", "property": "vacancy", "of": {"defect": "Ba vacancy", "charge": 0}, "method": {"name": "r²SCAN supercell, relaxed in a fixed cell", "program": "dft", "known_error": "In 25 pure metals the vacancy's energy was 0.3 eV from the measured one on average and up to 1.1 eV off; no alloy or metallic compound was checked, and of magnetic compounds only two oxides, whose O vacancies were 0.3 and 0.9 eV too high."}, "notes": ["It is in a supercell of 60 atoms that repeats every 14.3 Å.", "Its cell was run without spin, so no moment was looked for.", "In the compound the chemical potential of Ba is at most its element's, and wherever it is lower, the vacancy costs less by as much."], "caution": "Some of these results are doubtful; see the notes after them.", "values": {"formation_energy_with_its_atom_put_in_its_element_eV": 0.9, "the_same_with_no_atom_moved_eV": 1.13, "element_as": "bcc Ba (space group Im-3m)", "change_of_net_moment_muB": null}, "structure": {"cell": {"a": 8.029, "b": 10.789, "c": 10.854, "alpha": 66.57, "beta": 82, "gamma": 82.09}, "sites": [["Ba", "2i", 0.0671, 0.3988, 0.7367], ["Sr", "1a", 0, 0, 0], ["Sr", "2i", 0.1348, 0.8008, 0.4666], ["Sr", "2i", 0.1993, 0.1993, 0.2004], ["Sr", "2i", 0.2705, 0.6005, 0.9327], ["Sr", "2i", 0.3322, 0.9994, 0.6668], ["Sr", "2i", 0.4019, 0.3991, 0.3998], ["Sr", "2i", 0.4638, 0.8015, 0.1325]], "relaxed_in": "r²SCAN", "starting_structure": "a calculated one from the Alexandria database"}, "ground_state": {"method": "r²SCAN", "program": "dft", "energy_above_hull_meV_per_atom": 24, "magnetic_order": "none", "kind_of_order_is_decided_in_this_method": false}, "notes_on_the_results": {"notes": ["Relaxing moves the nearest atoms: 13 Sr by between 0.37 Å inwards and 0.21 Å outwards; 1 Ba by 0.16 Å outwards.", "One Ba lies 10.8 Å away, about as far as the supercell reaches, yet its bond to one Sr, which is 8.3 Å from the defect, goes from 4.22 to 4.33 Å. So the distortion may be that of the defect and its copies together, and a lone one's may differ. A learned potential (PET-OMat) gave DFT its first guess, and found no other low minimum by pushing the atoms around this vacancy. From the undistorted crystal, DFT reached the same energy.", "The remaining notes are on the crystal's structure and ground state.", "A rougher run with a net moment of 2 μB held in the primitive cell lay 24 meV per atom lower, so a state with moments probably lies lower."]}, "run_times": {"this_property": ["The learned potential PET-OMat, relaxations of a supercell with a vacancy (59 atoms, 1 defect position): 28 s on 16 vCPUs (Intel Xeon).", "r²SCAN relaxation in a fixed cell, 3 runs (8 k-points): from 2.1 min (59 atoms, 4 steps) to 2.8 min (60 atoms, 4 steps) on 16 vCPUs, summing to 7.1 min.", "r²SCAN single point, 4 runs: from 11 s (15 atoms, 32 k-points) to 4.3 min (59 atoms, 48 k-points) on 16 vCPUs (AMD EPYC), summing to 5.7 min.", "Together these used 3.5 vCPU-hours.", "Its runs, timed or not, include those on the perfect crystal, but not any shared ones behind its element's energy."]}}